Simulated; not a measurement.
{"formula": "Ba2Mn3As2O2", "space_group": "I4/mmm", "property": "surface energy and work function", "of": {"face": "(1 1 2)", "terminations": ["3 Mn, with Ba at 0.51 Å beneath it as cut", "Ba, with As at 0.50 Å beneath it as cut"]}, "method": {"name": "r²SCAN on a slab", "program": "dft", "known_error": "In our r²SCAN tests on four faces of Fe and Ni, work functions were 0.25 to 1.0 eV too low, and Fe's mean surface energy matched measurement; other magnets' are untested."}, "notes": ["Those differ slightly, which adds to the error of any difference between the runs, and can by itself fail a check.", "The slab was started in the crystal's magnetic order, and no other was tried at the face.", "The surface stress is rough: in our test on one face of a metal, it went from 0.8 to 1.9 N/m with the mesh and the thickness.", "The moments are sizes, for each element's outermost atoms, however deep those lie. Each is within a sphere whose radius is about 0.4 of its atom's shortest bond, so a change in that bond at the face changes the value by that alone.", "The slab's two sides differ, so its energy and stress are their means, and any pair of numbers is in the order of the terminations.", "The slab is bare and stoichiometric. A learned potential (PET-OMat) chose its cut and starting positions, from which r²SCAN relaxed it, with its middle held. A reconstruction may have been missed, and no other thickness was tried.", "The remaining notes are on the crystal's structure and ground state.", "r²SCAN can give a metal moments that are too large, or that the real one lacks, and can choose the wrong order.", "r²SCAN's large moments on Mn made several metals' volumes over 5% too large in our tests."], "caution": "The crystal's structure or ground state is in some doubt; see the notes after the results.", "structure": {"cell": {"a": 4.213, "c": 19.961}, "sites": [["Ba", "4e", 0, 0, 0.411], ["Mn", "2a", 0, 0, 0], ["Mn", "4d", 0, 0.5, 0.25], ["As", "4e", 0, 0, 0.1766], ["O", "4c", 0, 0.5, 0]], "relaxed_in": "r²SCAN", "starting_structure": "a calculated one from the Materials Project", "slab": {"atoms": 72, "thickness_A": 11.4, "surface_cell": {"a": 5.96, "b": 20.83, "gamma": 90.0}}}, "values": {"mean_surface_energy_J_per_m2": 1.19, "work_function_eV": [3.5, 2.89], "mean_tensile_surface_stress_averaged_over_directions_N_per_m": 0.8, "outer_atoms_move_out_from_slab_middle_A": [{"Mn": {"least": -0.24, "greatest": -0.02}}, {"Ba": -0.14}], "moment_within_spheres_of_topmost_atoms_μB": [{"Mn": 4.08}, {"Mn": {"least": 3.06, "greatest": 3.76}}], "their_moment_within_spheres_in_the_crystal_μB": [{"Mn": 3.96}, {"Mn": 3.96}]}, "ground_state": {"method": "r²SCAN", "program": "dft", "energy_above_hull_meV_per_atom": 0, "magnetic_order": "antiferromagnetic"}, "notes_on_the_results": {"notes": ["The cut breaks 6.4 Ba–As (3.45 Å), 6.4 Ba–O (2.75 to 2.76 Å), 6.4 Mn–As (2.56 to 2.57 Å), 3.2 Mn–Mn (2.98 Å) and 3.2 Mn–O (2.10 to 2.11 Å) bonds per nm², for the two new faces together.", "Another cut of this face gives 1.04 J/m².", "The remaining notes are on the crystal's structure and ground state.", "In its magnetic order, a distortion shifts atoms by up to 0.01 Å, which is averaged out in the structure that is given."]}, "run_times": {"this_property": ["The learned potential PET-OMat, first guess at the structure, which DFT may not use (18 atoms): 11 s on 4 vCPUs (AMD EPYC).", "The learned potential PET-OMat, screening and relaxations of candidate slabs, 5 runs: from 47 s (at most 96 atoms, 1 face) to 1.8 min (at most 96 atoms, 12 faces) on 16 vCPUs, summing to 5.1 min.", "r²SCAN relaxation in a fixed cell, 2 runs (spin-polarised, cell with vacuum, 6 steps): 65 s (18 atoms, 81 k-points) and 12 min (72 atoms, 14 k-points) on 16 vCPUs (AMD EPYC).", "r²SCAN relaxation in a fixed cell, 2 runs (72 atoms, 14 k-points, spin-polarised, cell with vacuum, 7 steps): 6.2 to 7.9 min each on 32 vCPUs (AMD EPYC).", "r²SCAN single point, 6 runs (spin-polarised): from 50 s (18 atoms, 676 k-points) to 13 min (72 atoms, 30 k-points, cell with vacuum) on 16 vCPUs (AMD EPYC), summing to 20 min.", "r²SCAN single point, 2 runs (72 atoms, 30 k-points, spin-polarised, cell with vacuum): 5.9 to 10 min each on 32 vCPUs (AMD EPYC).", "r²SCAN relaxation in a fixed cell (36 atoms, 49 k-points, spin-polarised, cell with vacuum, 6 steps): 37 min on 16 vCPUs (AMD EPYC).", "r²SCAN single point (36 atoms, 100 k-points, spin-polarised, cell with vacuum): 23 min on 16 vCPUs (AMD EPYC).", "Together these used 42 vCPU-hours.", "These runs were for 5 cuts of its faces together."]}}